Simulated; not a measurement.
{"series": "Ions by the loss of X from Ru(NH2)X, in the gas", "what_changes": "the ligand X", "about": "These values are gathered from the members' own records, and the series may have further members that aren't given here. A pair of members is compared in the methods that have both. The methods disagree on it if two put it in opposite orders, each by more than any stated margin, and it's otherwise too close to tell if one is within that margin. Signs are counted likewise. A percentage is null where the mean size is within the margin. Agreement between methods doesn't show that they're right.", "quantities": [{"quantity": "the threshold at 0 K of dissociative attachment, with the electron on what is lost, in eV", "methods_and_checks": ["A threshold is the least energy that an electron has to bring for the parts at rest, with no barrier or resonance calculated, and a negative one means that the step gives out energy. Single points in PySCF, in a triple-zeta basis with diffuse functions (quadruple zeta for CCSD(T)), on ωB97X-D3(BJ) structures, with a shared spin–orbit shift and, unless the value is vertical, zero-point energy. A member may never have been made. Each ion has the lowest form that any start reached. Other isomers weren't searched for, and may lie lower. Thresholds of attachment aren't checked against measurements."], "members": [{"member": "e⁻ + Ru(MeCp)(NH2) → Ru(NH2) + MeCp⁻ (X = MeCp, methylcyclopentadienyl)", "note": "ωB97M-V is 0.48 eV from CCSD(T) for this value, so the main value is unsure.", "ωB97M-V": 2.78, "PBE0-D3(BJ)": 2.78, "r²SCAN-D4": 2.89, "B2GP-PLYP-D3(BJ)": 3.18, "CCSD(T)": 3.26}, {"member": "e⁻ + RuF(NH2) → Ru(NH2) + F⁻ (X = F)", "ωB97M-V": 1.6, "PBE0-D3(BJ)": 1.72, "r²SCAN-D4": 1.88, "B2GP-PLYP-D3(BJ)": 1.64, "CCSD(T)": 1.78}, {"member": "e⁻ + RuCl(NH2) → Ru(NH2) + Cl⁻ (X = Cl)", "ωB97M-V": 0.45, "PBE0-D3(BJ)": 0.61, "r²SCAN-D4": 0.69, "B2GP-PLYP-D3(BJ)": 0.57, "CCSD(T)": 0.66}, {"member": "e⁻ + Ru(NH2)2 → Ru(NH2) + NH2⁻ (X = NH2, amido)", "note": "The quintet of Ru(NH2)2 lies too close to its triplet to be sure of its spin.", "ωB97M-V": 2.42, "PBE0-D3(BJ)": 2.57, "r²SCAN-D4": 2.67, "B2GP-PLYP-D3(BJ)": 2.53, "CCSD(T)": 2.51}], "agreement": {"margin": 0.05, "all methods": {"on_each_member's_sign": {"agree": 4, "disagree": 0}, "on_each_pair's_order": {"agree": 6, "disagree": 0}}, "PBE0-D3(BJ) against ωB97M-V": {"on_each_member's_sign": {"agree": 4, "disagree": 0}, "on_each_pair's_order": {"agree": 6, "disagree": 0}, "mean_difference": 0.107, "mean_absolute_difference_as_percent_of_the_mean_size": 5.9, "mean_absolute_difference_in_changes_between_members_as_percent_of_their_mean_size": 6.5}, "r²SCAN-D4 against ωB97M-V": {"on_each_member's_sign": {"agree": 4, "disagree": 0}, "on_each_pair's_order": {"agree": 6, "disagree": 0}, "mean_difference": 0.22, "mean_absolute_difference_as_percent_of_the_mean_size": 12.1, "mean_absolute_difference_in_changes_between_members_as_percent_of_their_mean_size": 6.7}, "B2GP-PLYP-D3(BJ) against ωB97M-V": {"on_each_member's_sign": {"agree": 4, "disagree": 0}, "on_each_pair's_order": {"agree": 6, "disagree": 0}, "mean_difference": 0.167, "mean_absolute_difference_as_percent_of_the_mean_size": 9.2, "mean_absolute_difference_in_changes_between_members_as_percent_of_their_mean_size": 14.0}, "CCSD(T) against ωB97M-V": {"on_each_member's_sign": {"agree": 4, "disagree": 0}, "on_each_pair's_order": {"agree": 6, "disagree": 0}, "mean_difference": 0.24, "mean_absolute_difference_as_percent_of_the_mean_size": 13.2, "mean_absolute_difference_in_changes_between_members_as_percent_of_their_mean_size": 15.4}}}, {"quantity": "the threshold at 0 K of dissociative ionisation, in eV", "methods_and_checks": ["A threshold is the least energy that an electron has to bring for the parts at rest, with no barrier or resonance calculated, and a negative one means that the step gives out energy. Single points in PySCF, in a triple-zeta basis with diffuse functions (quadruple zeta for CCSD(T)), on ωB97X-D3(BJ) structures, with a shared spin–orbit shift and, unless the value is vertical, zero-point energy. A member may never have been made. Each ion has the lowest form that any start reached. Other isomers weren't searched for, and may lie lower. The check that follows covers only the members that are marked as within it. On 16 measured thresholds of dissociative ionisation (of halomethanes, three hydrides and three carbonyls), ωB97M-V is off by a mean of 0.25 eV (2.1%), which passes the limit of 3% that was set beforehand, as do its trends."], "members": [{"member": "e⁻ + Ru(MeCp)(NH2) → Ru(NH2)⁺ + MeCp + 2 e⁻ (X = MeCp, methylcyclopentadienyl)", "note": "ωB97M-V is 0.51 eV from CCSD(T) for this value, so the main value is unsure. CCSD(T) is unsure, since its triples move it by 0.85 eV for this value.", "ωB97M-V": 11.68, "PBE0-D3(BJ)": 11.58, "r²SCAN-D4": 11.65, "B2GP-PLYP-D3(BJ)": 12.09, "CCSD(T)": 12.19}, {"member": "e⁻ + RuF(NH2) → Ru(NH2)⁺ + F + 2 e⁻ (X = F)", "ωB97M-V": 12.24, "PBE0-D3(BJ)": 12.19, "r²SCAN-D4": 12.42, "B2GP-PLYP-D3(BJ)": 12.24, "CCSD(T)": 12.39}, {"member": "e⁻ + RuCl(NH2) → Ru(NH2)⁺ + Cl + 2 e⁻ (X = Cl)", "ωB97M-V": 11.34, "PBE0-D3(BJ)": 11.38, "r²SCAN-D4": 11.52, "B2GP-PLYP-D3(BJ)": 11.33, "CCSD(T)": 11.45}, {"member": "e⁻ + Ru(NH2)2 → Ru(NH2)⁺ + NH2 + 2 e⁻ (X = NH2, amido)", "note": "The quintet of Ru(NH2)2 lies too close to its triplet to be sure of its spin.", "ωB97M-V": 10.39, "PBE0-D3(BJ)": 10.36, "r²SCAN-D4": 10.46, "B2GP-PLYP-D3(BJ)": 10.42, "CCSD(T)": 10.5}], "agreement": {"margin": 0.05, "all methods": {"on_each_member's_sign": {"agree": 4, "disagree": 0}, "on_each_pair's_order": {"agree": 6, "disagree": 0}}, "PBE0-D3(BJ) against ωB97M-V": {"on_each_member's_sign": {"agree": 4, "disagree": 0}, "on_each_pair's_order": {"agree": 6, "disagree": 0}, "mean_difference": -0.035, "mean_absolute_difference_as_percent_of_the_mean_size": 0.5, "mean_absolute_difference_in_changes_between_members_as_percent_of_their_mean_size": 7.5}, "r²SCAN-D4 against ωB97M-V": {"on_each_member's_sign": {"agree": 4, "disagree": 0}, "on_each_pair's_order": {"agree": 6, "disagree": 0}, "mean_difference": 0.1, "mean_absolute_difference_as_percent_of_the_mean_size": 1.0, "mean_absolute_difference_in_changes_between_members_as_percent_of_their_mean_size": 12.6}, "B2GP-PLYP-D3(BJ) against ωB97M-V": {"on_each_member's_sign": {"agree": 4, "disagree": 0}, "on_each_pair's_order": {"agree": 6, "disagree": 0}, "mean_difference": 0.107, "mean_absolute_difference_as_percent_of_the_mean_size": 1.0, "mean_absolute_difference_in_changes_between_members_as_percent_of_their_mean_size": 21.9}, "CCSD(T) against ωB97M-V": {"on_each_member's_sign": {"agree": 4, "disagree": 0}, "on_each_pair's_order": {"agree": 6, "disagree": 0}, "mean_difference": 0.22, "mean_absolute_difference_as_percent_of_the_mean_size": 1.9, "mean_absolute_difference_in_changes_between_members_as_percent_of_their_mean_size": 21.1}}}, {"quantity": "the threshold at 0 K of dissociative attachment, with the electron on what remains, in eV", "methods_and_checks": ["A threshold is the least energy that an electron has to bring for the parts at rest, with no barrier or resonance calculated, and a negative one means that the step gives out energy. Single points in PySCF, in a triple-zeta basis with diffuse functions (quadruple zeta for CCSD(T)), on ωB97X-D3(BJ) structures, with a shared spin–orbit shift and, unless the value is vertical, zero-point energy. A member may never have been made. Each ion has the lowest form that any start reached. Other isomers weren't searched for, and may lie lower. Thresholds of attachment aren't checked against measurements."], "members": [{"member": "e⁻ + Ru(MeCp)(NH2) → Ru(NH2)⁻ + MeCp (X = MeCp, methylcyclopentadienyl)", "note": "The methods disagree on the spin of Ru(NH2)⁻: the quintet is lower in B2GP-PLYP-D3(BJ), by up to 0.04 eV. The relaxed Ru(NH2)⁻ is taken as the triplet in every method. ωB97M-V is 0.37 eV from CCSD(T) for this value, so the main value is unsure. Its own record has more doubts.", "ωB97M-V": 3.64, "PBE0-D3(BJ)": 3.61, "r²SCAN-D4": 3.56, "B2GP-PLYP-D3(BJ)": 4.15, "CCSD(T)": 4.01}, {"member": "e⁻ + RuF(NH2) → Ru(NH2)⁻ + F (X = F)", "note": "The methods disagree on the spin of Ru(NH2)⁻: the quintet is lower in B2GP-PLYP-D3(BJ), by up to 0.04 eV. The relaxed Ru(NH2)⁻ is taken as the triplet in every method. In ωB97M-V, Ru(NH2)⁻ is a mixture of spins (⟨S²⟩ is 2.43, against 2.00 for a pure triplet), and no energy is corrected for that.", "ωB97M-V": 4.2, "PBE0-D3(BJ)": 4.23, "r²SCAN-D4": 4.33, "B2GP-PLYP-D3(BJ)": 4.3, "CCSD(T)": 4.21}, {"member": "e⁻ + RuCl(NH2) → Ru(NH2)⁻ + Cl (X = Cl)", "note": "The methods disagree on the spin of Ru(NH2)⁻: the quintet is lower in B2GP-PLYP-D3(BJ), by up to 0.04 eV. The relaxed Ru(NH2)⁻ is taken as the triplet in every method. In ωB97M-V, Ru(NH2)⁻ is a mixture of spins (⟨S²⟩ is 2.43, against 2.00 for a pure triplet), and no energy is corrected for that.", "ωB97M-V": 3.3, "PBE0-D3(BJ)": 3.42, "r²SCAN-D4": 3.43, "B2GP-PLYP-D3(BJ)": 3.39, "CCSD(T)": 3.27}, {"member": "e⁻ + Ru(NH2)2 → Ru(NH2)⁻ + NH2 (X = NH2, amido)", "note": "The methods disagree on the spin of Ru(NH2)⁻: the quintet is lower in B2GP-PLYP-D3(BJ), by up to 0.04 eV. The relaxed Ru(NH2)⁻ is taken as the triplet in every method. The quintet of Ru(NH2)2 lies too close to its triplet to be sure of its spin. Its own record has more doubts.", "ωB97M-V": 2.35, "PBE0-D3(BJ)": 2.4, "r²SCAN-D4": 2.37, "B2GP-PLYP-D3(BJ)": 2.48, "CCSD(T)": 2.32}], "agreement": {"margin": 0.05, "all methods": {"on_each_member's_sign": {"agree": 4, "disagree": 0}, "on_each_pair's_order": {"agree": 6, "disagree": 0}}, "PBE0-D3(BJ) against ωB97M-V": {"on_each_member's_sign": {"agree": 4, "disagree": 0}, "on_each_pair's_order": {"agree": 6, "disagree": 0}, "mean_difference": 0.0425, "mean_absolute_difference_as_percent_of_the_mean_size": 1.7, "mean_absolute_difference_in_changes_between_members_as_percent_of_their_mean_size": 8.0}, "r²SCAN-D4 against ωB97M-V": {"on_each_member's_sign": {"agree": 4, "disagree": 0}, "on_each_pair's_order": {"agree": 6, "disagree": 0}, "mean_difference": 0.05, "mean_absolute_difference_as_percent_of_the_mean_size": 2.7, "mean_absolute_difference_in_changes_between_members_as_percent_of_their_mean_size": 12.6}, "B2GP-PLYP-D3(BJ) against ωB97M-V": {"on_each_member's_sign": {"agree": 4, "disagree": 0}, "on_each_pair's_order": {"agree": 6, "disagree": 0}, "mean_difference": 0.208, "mean_absolute_difference_as_percent_of_the_mean_size": 6.2, "mean_absolute_difference_in_changes_between_members_as_percent_of_their_mean_size": 21.9}, "CCSD(T) against ωB97M-V": {"on_each_member's_sign": {"agree": 4, "disagree": 0}, "on_each_pair's_order": {"agree": 6, "disagree": 0}, "mean_difference": 0.08, "mean_absolute_difference_as_percent_of_the_mean_size": 3.3, "mean_absolute_difference_in_changes_between_members_as_percent_of_their_mean_size": 21.1}}}]}